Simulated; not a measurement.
{"formula": "Li2TaVS4", "space_group": "P-6m2", "property": "relaxed structure and formation energy", "method": {"name": "r²SCAN", "program": "dft", "known_error": "On magnetic metals in our tests, it missed measured formation enthalpies by 0.08 eV per atom and volumes by 2% on average. Its competing phases and elements may have used any of our builds. Put on one zero, their energies agreed within 0.13 meV per atom in nine of ten, but about one magnetic run in fifty ended in another state."}, "notes": ["A learned potential took the relaxation's first steps, and DFT finished it. No distortion of lower symmetry was looked for, except any that an order of spins or orbitals brings, so the crystal may be unstable against one.", "The values with spin–orbit coupling rest on a further run, with no atom moved and the spins started along c. All the others leave it out.", "The hull is built from a list of measured and predicted phases of these elements, in the same method. Most of those were relaxed by a learned potential and then loosely by DFT, which in a few left the potential's cell as it was.", "In our tests the cohesive energies of 22 transition metals missed by 0.4 eV per atom on average, and a compound carries its elements' errors in proportion.", "A label such as S1 counts that element's sites, in the structure's order.", "The formation energy is relative to bcc Li, bcc Ta, bcc V and orthorhombic S₈.", "Our list of phases has no other structure of this formula, so none was compared.", "A non-collinear magnetic order, of which none was calculated, may be lower.", "r²SCAN can give a metal moments that are too large, or that the real one lacks, and can choose the wrong order."], "caution": "Some of these results are doubtful; see the notes after them.", "structure": {"cell": {"a": 3.333, "c": 12.767}, "sites": [["Li", "2g", 0, 0, 0.2539], ["Ta", "1a", 0, 0, 0], ["V", "1b", 0, 0, 0.5], ["S", "2h", "1/3", "2/3", 0.1234], ["S", "2i", "2/3", "1/3", 0.3853]], "relaxed_in": "r²SCAN", "before_relaxation": {"source": "a calculated one from the Open Quantum Materials Database", "space_group": "P-6m2", "cell": {"a": 3.298, "c": 12.797}, "sites": [["Li", "2g", 0, 0, 0.2546], ["Ta", "1a", 0, 0, 0], ["V", "1b", 0, 0, 0.5], ["S", "2h", "1/3", "2/3", 0.1248], ["S", "2i", "2/3", "1/3", 0.3866]]}}, "values": {"formation_energy_eV_per_atom": -1.391, "energy_above_hull_meV_per_atom": 18, "cohesive_energy_eV_per_atom": 4.84, "band_gap_eV": 0.0, "states_at_fermi_level_per_eV_per_atom": 0.09, "unenhanced_sommerfeld_coefficient_mJ_per_K2_per_mol_of_atoms": 0.21, "density_g_per_cm3": 5.06, "volume_Å3_per_atom": 15.35, "magnetic_order": "antiferromagnetic", "kind_of_order_is_decided_in_this_method": true, "net_moment_μB_per_formula_unit": 0.0, "formation_energy_with_spin_orbit_eV_per_atom": -1.388, "band_gap_with_spin_orbit_eV": 0.0, "states_at_fermi_level_with_spin_orbit_per_eV_per_atom": 0.08, "dimensions_of_bonding": 3, "is_polar": false, "nearest_neighbours_Å": {"V–S": 2.42, "Ta–S": 2.49, "Li–S": 2.54}, "neighbours": {"Li": "6 S (3 at 2.54 and 3 at 2.55 Å) [LiS₆ octahedron, angles 81 to 98°]", "Ta": "6 S at 2.49 Å, 2 Li at 3.24 Å and 6 Ta at 3.33 Å [TaS₆ trigonal prism]", "V": "6 S at 2.42 Å, 2 Li at 3.14 Å and 6 V at 3.33 Å [VS₆ trigonal prism]", "S1": "3 Ta at 2.49 Å and 3 Li at 2.54 Å", "S2": "3 V at 2.42 Å and 3 Li at 2.55 Å"}, "shortest_distances_of_other_pairs_Å": {"Li–Li": 3.33}, "lowest_mixture_of_other_formulas": [{"formula": "Li2Ta3S6", "space_group": "P6_322", "share_of_atoms": 0.458, "formation_energy_eV_per_atom": -1.421, "structure_is_from": "the Materials Project"}, {"formula": "V3S4", "space_group": "C2/m", "share_of_atoms": 0.292, "formation_energy_eV_per_atom": -1.304, "structure_is_from": "the Materials Project"}, {"formula": "Li2S", "space_group": "Fm-3m", "share_of_atoms": 0.25, "formation_energy_eV_per_atom": -1.511, "structure_is_from": "the Materials Project"}], "energy_above_that_mixture_meV_per_atom": 18}, "notes_on_the_results": {"notes": ["The states at the Fermi level are averaged over about 0.1 eV. Its bands overlap so little that this average may be what gives it most of them, so they and the Sommerfeld coefficient are only rough.", "Through its 6 S, Li shares faces with 1 Ta and 1 V, edges with 6 Li, and corners with 6 Ta and 6 V. Through its 6 S, Ta shares faces with 2 Li, edges with 6 Ta, and corners with 12 Li. Through its 6 S, V shares faces with 2 Li, edges with 6 V, and corners with 12 Li.", "In its magnetic order, a distortion shifts atoms by up to 0.01 Å, which is averaged out in the structure that is given.", "It has no gap, as the valence and conduction bands overlap, by at least 0.05 eV.", "With spin–orbit coupling it has no gap, as the valence and conduction bands overlap by at least 0.02 eV. Without it there is none, as they overlap by at least 0.05 eV. The two overlaps come from different k-points, so a change in them needn't all be the coupling's.", "Its bands, in r²SCAN, touch or overlap only slightly, and that functional can close a real gap."]}, "run_times": {"relaxation_and_ground_state": ["The learned potential PET-OMat, first guess at the structure, which DFT may not use (8 atoms): 8 s on 4 vCPUs (Intel Xeon).", "r²SCAN single point, 12 runs: from 8 s (8 atoms, 128 k-points, light settings) to 31 s (16 atoms, 64 k-points, spin-polarised, light settings) on 4 vCPUs (Intel Xeon), summing to 3.2 min.", "r²SCAN single point, 5 runs (spin-polarised): from 8 s (32 atoms, 32 k-points, light settings) to 98 s (32 atoms, 256 k-points) on 16 vCPUs, summing to 3.0 min.", "r²SCAN relaxation, 2 runs (8 atoms, 243 k-points): 17 s (7 steps) and 17 s (6 steps) on 4 vCPUs (Intel Xeon).", "r²SCAN relaxation, 3 runs (spin-polarised): from 13 s (16 atoms, 80 k-points, 6 steps) to 36 s (32 atoms, 80 k-points, 3 steps) on 16 vCPUs, summing to 70 s.", "r²SCAN single point with band energies, 2 runs (32 atoms, 256 k-points, spin-polarised): 1.9 min (bands at 120 k-points) and 2.0 min (bands at 22 k-points) on 16 vCPUs.", "r²SCAN single point with density of states (32 atoms, 75 k-points, 600-point k-mesh for the density of states, spin-polarised): 3.3 min on 16 vCPUs (Intel Xeon).", "r²SCAN+SOC single point with density of states (32 atoms, 75 k-points, 600-point k-mesh for the density of states): 14 min on 16 vCPUs (AMD EPYC).", "r²SCAN+SOC single point with band energies (32 atoms, 75 k-points, bands at 12 k-points): 66 s on 16 vCPUs (Intel Xeon).", "Together these used 7.4 vCPU-hours."]}}